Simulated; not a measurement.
{"material": "amorphous SiO₂/largely crystalline HfO₂ with an oxide layer of 75% Dy and 25% Y", "family": "dipole layers between amorphous silica and largely crystalline hafnia", "design": {"dopant": "Y", "codopant": "Dy", "share": 75}, "added_cations_1e14_per_cm2": {"Dy": 5.44, "Y": 1.81}, "method": "Learned potentials made this structure. NEP89 quenched the two films, and PET-MAD relaxed them, and then, with every mass set to 25 u, melted the middle of the stack at 5000 K, held it at 3200 K for 4.5 ps, cooled it to 1400 K in 9 ps and then to 100 K, and relaxed it. r²SCAN in our DFT code at 500 eV (PAW, Γ point, dipole correction) then relaxed it for up to 12 steps, towards 0.12 eV/Å. Atoms tagged 0 stayed where the potentials put them, and those tagged 2 moved as one body. The undoped stacks' and crystalline oxides' values were calculated beforehand in our DFT code, with the same PAW files. A threshold shift is the vacuum step of a blank, which is the same stack with a layer of HfO₂, less this stack's. The learned potential is poor for open 4f shells, so it melted Y in place of Dy, and only the DFT relaxation tells the two apart. There Dy is trivalent, with its 4f electrons held in the core, so their levels are left out of the gap.", "check_against_measurements": "This method missed its check: for six elements, differences between mean shifts were 0.32 V off, where 0.25 was allowed and predicting no change gives 0.44. That supports a large change's direction, and not its size. The other quantities are unchecked. Measured with Dy alone, in other stacks: about −0.25 V from a 1 nm cap, of which an unknown share reached the interface (Van Elshocht et al., Journal of Vacuum Science and Technology B 27, 209, 2009). Measured with Y alone, in other stacks: −0.14 V for 0.1 nm of its oxide, and −0.22 V for 0.7 nm (Zheng et al., IEEE Transactions on Electron Devices, 2022).", "limits": "There is no silicon channel, gate metal or fixed charge, and the layer was put at the interface by hand. The potentials have no explicit long-range electrostatics. PET-MAD's energies favour large dipoles more than r²SCAN's do, so it probably exaggerates differences between layers. The slab's free faces can set its gap. The melt's height is fixed by an assumed volume for each oxide, which the added thickness mostly repeats.", "note": "This is one small glass. Its step scatters from glass to glass by 0.6 to 1.2 V, depending on the layer, so only the mean of many is a prediction. A state's shares are as our DFT code divides it among the atoms, and another division would give other shares.", "caution": "Some of these results are doubtful; see the notes after them.", "zero_of_the_shifts": "The blank only adds HfO₂ to HfO₂, which should shift nothing, yet its vacuum step lies 0.26 ± 0.05 V from that of the stack with no layer, for an unknown cause. So the zero of these shifts is unsure by about that much, and those from the blank were mostly more negative than the measured ones.", "threshold_shift_of_all_cells_V": {"mean": -0.321, "standard_error": 0.068, "cells": 128, "mean_from_the_stack_with_no_layer": -0.056}, "r2SCAN": {"vacuum_step_hafnia_less_silica_eV": -1.261, "slab_gap_eV": 4.091, "highest_filled_state_shares": {"Si": 0.01, "O": 0.94, "Hf": 0.01, "Dy": 0.03, "Y": 0.01}, "lowest_empty_state_shares": {"Si": 0.0, "O": 0.4, "Hf": 0.6, "Dy": 0.0, "Y": 0.0}, "threshold_shift_V": -0.761, "largest_force_left_eV_per_angstrom": 0.074, "dopants": {"Dy": {"effective_coordination_number": 4.88, "oxygen_bond_angstrom": 2.253, "share_of_its_oxygens_on_Si": 0.56, "share_of_its_oxygens_on_Hf": 0.4}, "Y": {"effective_coordination_number": 6.12, "oxygen_bond_angstrom": 2.305, "share_of_its_oxygens_on_Si": 0.6, "share_of_its_oxygens_on_Hf": 0.2}}, "Si_O_Si_bridges": 39, "oxygens_on_one_Si": 18, "O_O_bonds": 0}, "structure_from_the_learned_potentials": {"cell_angstrom": [10.5, 10.5, 29.0], "elements": "Si O Si O Si O Si Si O O O Si O Si O O O Si O O O O Si O Si O O O O Si O O O O O O Si Si Si Si Si O O O O O Si O O O O O O O O O Si O O O Si Si O O O Si O Si O O Si Si O O Hf Hf O O Hf O Hf O O O O Hf Hf O Hf O Hf O O Hf O O O O O Hf O Hf O O O O Hf O O O O Hf O O Hf O O Hf Hf O O Hf O Hf Hf O Hf O O O Hf O O O Hf O O O O O O Hf Hf O O O O Dy O Dy O O Dy O O Dy Y O O O Y O Dy Dy", "tags": "01010000111111011111110110011001001011101000011110000010000101001101001012122112212112211222111221112121111122121111221112221212122122122212122211111111111111111111", "positions_angstrom": [[3.743, 9.258, 7.249], [5.7, 3.874, 10.414], [0.996, 9.025, 6.407], [3.568, 2.481, 11.033], [5.669, 6.847, 7.415], [3.729, 0.395, 7.462], [1.188, 6.043, 6.088], [9.689, 3.949, 5.857], [6.601, 7.737, 16.532], [7.273, 0.568, 12.573], [1.434, 6.428, 18.207], [8.698, 1.683, 9.228], [1.65, 6.989, 9.821], [1.915, 5.452, 10.236], [6.398, 7.084, 8.84], [5.754, 6.809, 13.094], [4.415, 9.503, 11.638], [8.45, 1.629, 12.213], [0.49, 4.697, 9.863], [9.003, 1.158, 10.721], [7.664, 3.169, 12.028], [4.285, 2.039, 13.599], [3.985, 4.706, 6.209], [9.52, 1.884, 13.354], [3.092, 2.051, 12.537], [5.349, 4.508, 5.284], [6.988, 3.467, 7.117], [8.338, 3.28, 9.529], [2.614, 8.61, 13.272], [10.188, 5.199, 8.522], [9.614, 4.097, 7.484], [2.376, 0.614, 12.47], [8.946, 6.193, 8.807], [3.477, 3.138, 6.448], [2.236, 5.51, 11.824], [4.702, 2.614, 8.529], [7.3, 3.896, 10.597], [5.227, 5.076, 18.629], [4.242, 3.396, 9.882], [4.295, 1.884, 7.145], [7.381, 8.349, 15.246], [2.595, 9.152, 6.1], [4.532, 5.652, 7.46], [8.241, 4.316, 5.151], [0.747, 9.041, 8.018], [3.176, 4.611, 9.606], [2.033, 4.848, 13.271], [7.882, 8.029, 10.72], [0.57, 5.25, 13.853], [8.18, 1.117, 6.113], [0.695, 7.567, 5.741], [9.844, 1.242, 8.122], [0.072, 10.287, 5.919], [0.232, 5.026, 5.27], [1.806, 9.379, 10.68], [2.716, 5.594, 5.684], [6.854, 4.629, 5.966], [5.634, 1.477, 6.333], [7.288, 1.22, 8.524], [6.288, 9.18, 14.326], [9.772, 1.103, 6.471], [8.762, 0.326, 16.446], [5.046, 8.304, 6.912], [3.22, 8.6, 8.642], [7.578, 5.479, 10.861], [7.737, 6.77, 9.774], [6.85, 6.189, 6.476], [1.757, 8.525, 9.302], [0.929, 5.877, 7.699], [10.278, 2.436, 5.673], [2.828, 9.595, 11.988], [7.044, 1.832, 7.028], [9.306, 4.722, 20.175], [3.014, 2.988, 21.836], [2.702, 2.901, 19.698], [1.765, 6.479, 23.422], [5.868, 4.734, 23.846], [1.553, 8.206, 19.876], [2.647, 9.915, 19.796], [0.618, 4.73, 23.849], [1.766, 2.982, 23.422], [8.581, 4.661, 15.075], [8.263, 2.981, 21.837], [6.822, 1.095, 20.077], [10.199, 1.087, 16.333], [9.677, 8.23, 22.318], [7.015, 2.982, 23.423], [6.477, 2.821, 18.416], [0.109, 1.254, 18.504], [0.621, 8.23, 23.843], [4.428, 8.234, 22.318], [5.542, 9.983, 22.033], [3.74, 2.625, 18.042], [10.016, 6.131, 15.334], [3.845, 10.065, 18.201], [0.62, 1.232, 23.845], [8.262, 6.485, 21.836], [6.387, 10.066, 18.094], [4.434, 6.53, 18.429], [5.205, 8.41, 17.843], [3.061, 4.735, 23.795], [8.145, 6.573, 19.726], [0.291, 6.478, 22.033], [9.376, 1.281, 20.149], [4.068, 8.309, 20.188], [9.133, 3.036, 18.154], [7.771, 9.873, 19.659], [6.757, 5.202, 19.208], [0.293, 2.982, 22.032], [3.012, 9.981, 21.835], [3.195, 5.221, 14.339], [9.678, 4.73, 22.319], [1.716, 4.734, 19.969], [2.157, 1.961, 15.571], [5.25, 1.24, 18.473], [1.168, 2.93, 18.287], [8.312, 1.235, 23.794], [1.764, 9.98, 23.42], [0.198, 4.709, 18.489], [0.284, 4.637, 16.446], [4.12, 1.237, 20.211], [9.678, 1.232, 22.319], [5.87, 1.232, 23.848], [7.014, 6.483, 23.421], [7.953, 2.828, 19.77], [3.062, 8.232, 23.793], [2.79, 6.557, 19.739], [3.062, 1.234, 23.788], [4.3, 4.587, 19.95], [8.309, 4.733, 23.791], [4.428, 4.733, 22.319], [6.808, 8.052, 19.494], [8.313, 8.233, 23.795], [8.262, 9.984, 21.837], [0.242, 8.06, 18.187], [5.541, 2.982, 22.034], [3.012, 6.482, 21.836], [5.87, 8.235, 23.845], [8.498, 9.495, 15.603], [0.289, 9.981, 22.033], [9.366, 8.318, 20.019], [4.43, 1.232, 22.317], [7.016, 9.982, 23.424], [5.541, 6.484, 22.031], [1.969, 3.196, 13.066], [1.218, 9.992, 18.029], [6.139, 3.497, 14.753], [2.828, 10.473, 16.249], [7.651, 1.44, 16.076], [4.039, 7.38, 14.3], [8.241, 7.144, 14.526], [3.952, 8.478, 16.199], [7.347, 3.647, 16.57], [4.796, 1.127, 16.241], [5.276, 4.605, 17.08], [7.092, 5.152, 13.52], [6.12, 1.125, 14.44], [8.986, 10.286, 18.024], [9.318, 6.424, 18.097], [0.25, 7.772, 16.215], [3.953, 3.236, 15.746], [1.563, 1.159, 19.988], [6.404, 8.865, 12.09], [0.272, 2.774, 14.923]]}, "structure_after_r2SCAN": {"cell_angstrom": [10.5, 10.5, 29.0], "elements": "Si O Si O Si O Si Si O O O Si O Si O O O Si O O O O Si O Si O O O O Si O O O O O O Si Si Si Si Si O O O O O Si O O O O O O O O O Si O O O Si Si O O O Si O Si O O Si Si O O Hf Hf O O Hf O Hf O O O O Hf Hf O Hf O Hf O O Hf O O O O O Hf O Hf O O O O Hf O O O O Hf O O Hf O O Hf Hf O O Hf O Hf Hf O Hf O O O Hf O O O Hf O O O O O O Hf Hf O O O O Dy O Dy O O Dy O O Dy Y O O O Y O Dy Dy", "tags": "01010000111111011111110110011001001011101000011110000010000101001101001012122112212112211222111221112121111122121111221112221212122122122212122211111111111111111111", "positions_angstrom": [[3.743, 9.258, 7.249], [5.64, 3.941, 10.363], [0.996, 9.025, 6.407], [3.383, 2.607, 10.884], [5.669, 6.847, 7.415], [3.729, 0.395, 7.462], [1.188, 6.043, 6.088], [9.689, 3.949, 5.857], [6.334, 7.667, 16.317], [7.093, 0.452, 12.393], [1.139, 6.406, 17.826], [8.698, 1.67, 9.211], [1.595, 7.016, 9.768], [1.913, 5.494, 10.154], [6.398, 7.084, 8.84], [5.489, 6.803, 12.786], [4.206, 9.604, 11.633], [8.291, 1.508, 12.112], [0.494, 4.697, 9.854], [8.965, 1.084, 10.669], [7.511, 3.037, 11.908], [4.004, 2.098, 13.387], [3.985, 4.706, 6.209], [9.336, 1.747, 13.259], [2.812, 2.188, 12.347], [5.349, 4.508, 5.284], [6.988, 3.467, 7.117], [8.34, 3.268, 9.49], [2.438, 9.014, 13.421], [10.188, 5.199, 8.522], [9.614, 4.097, 7.484], [2.06, 0.788, 12.21], [8.946, 6.193, 8.807], [3.477, 3.138, 6.448], [2.304, 5.584, 11.722], [4.702, 2.614, 8.529], [7.248, 3.849, 10.519], [4.957, 4.992, 18.295], [4.187, 3.478, 9.803], [4.295, 1.884, 7.145], [7.047, 8.294, 15.014], [2.595, 9.152, 6.1], [4.532, 5.652, 7.46], [8.241, 4.316, 5.151], [0.747, 9.041, 8.018], [3.164, 4.704, 9.461], [1.822, 4.966, 13.126], [7.867, 7.995, 10.725], [0.356, 5.512, 13.513], [8.18, 1.117, 6.113], [0.695, 7.567, 5.741], [9.844, 1.242, 8.122], [0.072, 10.287, 5.919], [0.232, 5.026, 5.27], [1.686, 9.363, 10.673], [2.716, 5.594, 5.684], [6.854, 4.629, 5.966], [5.634, 1.477, 6.333], [7.288, 1.22, 8.524], [5.896, 9.081, 14.122], [9.772, 1.103, 6.471], [8.462, 0.294, 16.09], [5.046, 8.304, 6.912], [3.22, 8.6, 8.642], [7.562, 5.424, 10.829], [7.735, 6.748, 9.777], [6.85, 6.189, 6.476], [1.738, 8.544, 9.289], [0.929, 5.877, 7.699], [10.278, 2.436, 5.673], [2.63, 9.77, 11.972], [7.044, 1.832, 7.028], [9.039, 4.691, 19.788], [2.725, 2.943, 21.439], [2.413, 2.86, 19.314], [1.476, 6.434, 23.025], [5.579, 4.689, 23.449], [1.276, 8.166, 19.519], [2.347, 9.891, 19.395], [0.33, 4.685, 23.452], [1.477, 2.937, 23.025], [8.355, 4.622, 14.734], [7.974, 2.936, 21.44], [6.534, 1.06, 19.707], [9.907, 1.036, 16.002], [9.388, 8.185, 21.921], [6.726, 2.937, 23.026], [6.177, 2.787, 18.055], [-0.171, 1.204, 18.135], [0.332, 8.185, 23.446], [4.139, 8.189, 21.921], [5.253, 9.938, 21.636], [3.473, 2.626, 17.681], [9.717, 6.158, 15.032], [3.537, 10.058, 17.807], [0.332, 1.187, 23.448], [7.973, 6.44, 21.439], [6.089, 10.011, 17.759], [4.161, 6.436, 18.122], [4.883, 8.37, 17.622], [2.772, 4.69, 23.397], [7.862, 6.523, 19.332], [0.002, 6.433, 21.636], [9.081, 1.241, 19.761], [3.803, 8.298, 19.745], [8.844, 3.024, 17.763], [7.476, 9.842, 19.298], [6.48, 5.127, 18.896], [0.004, 2.937, 21.635], [2.723, 9.936, 21.438], [2.944, 5.274, 14.244], [9.389, 4.685, 21.922], [1.431, 4.699, 19.579], [1.903, 1.891, 15.274], [4.96, 1.194, 18.095], [0.873, 2.89, 17.904], [8.023, 1.19, 23.397], [1.475, 9.935, 23.022], [-0.081, 4.674, 18.106], [0.067, 4.648, 16.07], [3.822, 1.191, 19.824], [9.389, 1.188, 21.922], [5.581, 1.187, 23.451], [6.725, 6.438, 23.024], [7.664, 2.796, 19.382], [2.774, 8.187, 23.396], [2.485, 6.508, 19.348], [2.773, 1.189, 23.39], [4.027, 4.491, 19.602], [8.02, 4.688, 23.394], [4.139, 4.688, 21.922], [6.526, 8.006, 19.191], [8.024, 8.188, 23.397], [7.973, 9.939, 21.44], [-0.053, 8.04, 17.842], [5.253, 2.938, 21.637], [2.724, 6.438, 21.439], [5.582, 8.19, 23.448], [8.157, 9.476, 15.245], [0.0, 9.936, 21.636], [9.09, 8.265, 19.619], [4.141, 1.187, 21.92], [6.727, 9.938, 23.026], [5.252, 6.439, 21.634], [1.696, 3.323, 12.889], [0.928, 9.942, 17.657], [5.884, 3.478, 14.434], [2.537, 10.346, 15.788], [7.345, 1.415, 15.768], [3.832, 7.426, 14.07], [7.888, 7.106, 14.249], [3.673, 8.344, 15.985], [7.091, 3.624, 16.227], [4.504, 1.058, 15.902], [5.044, 4.578, 16.734], [6.814, 5.138, 13.254], [5.814, 1.096, 14.149], [8.683, 10.255, 17.662], [9.02, 6.36, 17.68], [-0.081, 7.818, 15.876], [3.687, 3.219, 15.46], [1.264, 1.121, 19.613], [6.204, 8.8, 11.917], [0.04, 2.752, 14.733]]}, "notes_on_the_results": {"known_limit": "Where our DFT code holds a lanthanide's 4f shell in the core, it uses pslibrary's PAW files with an added f projector. That projector was set by agreement with VASP, so a repeat in VASP isn't wholly independent. "}, "run_times": ["melt and quench of 2 cells with the learned potential PET-MAD, 64 runs (164 atoms): 2,912 to 4,964 s each on 4 vCPUs (AMD EPYC, Intel Xeon).", "r²SCAN relaxation in our DFT code, 128 runs (164 atoms): 131 to 1,145 s each on 16 vCPUs (AMD EPYC, Intel Xeon).", "HSE06 single point in our DFT code, 4 runs (164 atoms): 548 to 1,209 s each on 16 vCPUs (AMD EPYC, Intel Xeon)."]}